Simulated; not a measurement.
{"formula": "Hf4MoC3N2", "space_group": "R-3m", "property": "Bader charges", "method": {"name": "r²SCAN, with Bader's analysis of the density", "program": "our DFT code", "known_error": "In our tests on over 100 crystals, our DFT code's and VASP's mean charges of an element differed by 0.01 e in the median, and by about 0.3 e at most, in perchlorates, where our DFT code's match a calculation with all the electrons."}, "notes": ["Sites are numbered by element in the order of the structure's list, and are given only where an element's atoms differ by 0.05 e or more.", "A Bader charge is not an oxidation state: in a salt it's usually smaller, and in an alloy it also counts how the atoms share the space.", "Our own script averages the atoms' charges, and gives any maximum of the density on a bond between two like atoms of a non-metal or metalloid to those atoms.", "Electrons between the atoms, as in an electride, count as an atom's unless the density has a maximum there.", "The values leave out spin–orbit coupling."], "structure": {"cell": {"a": 3.219, "c": 39.104}, "sites": [["Hf", "6c", 0, 0, 0.1997], ["Hf", "6c", 0, 0, 0.3966], ["Mo", "3a", 0, 0, 0], ["C", "3b", 0, 0, 0.5], ["C", "6c", 0, 0, 0.3016], ["N", "6c", 0, 0, 0.0982]], "relaxed_in": "r²SCAN", "starting_structure": "a calculated one, made by putting other elements into a structure from the Materials Project or the Crystallography Open Database and relaxing it with the learned potential PET-OMat"}, "values": {"mean_charges_e": {"Hf": 2.09, "Mo": 1.43, "C": -1.99, "N": -1.92}, "charges_of_unlike_sites_e": {"Hf1": 2.06, "Hf2": 2.12, "C1": -2.23, "C2": -1.87}, "mean_basin_volumes_Å3": {"Hf": 10.8, "Mo": 11.7, "C": 12.2, "N": 12.6}}, "ground_state": {"method": "r²SCAN", "program": "our DFT code", "energy_above_hull_meV_per_atom": 51, "magnetic_order": "none"}, "run_times": {"this_property": ["Our DFT code, r²SCAN single point with Bader charges (10 atoms, 675 k-points): 30 s on 4 vCPUs (AMD EPYC)."]}}